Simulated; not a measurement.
{"formula": "Y5Ru3", "space_group": "I4/mcm", "property": "electric field gradients and quadrupole couplings", "method": {"name": "r²SCAN", "program": "dft", "known_error": "In our tests on 74 crystals, 83 quadrupole couplings of various elements lay typically 10% from the measured ones, and within 25% four times in five, though small ones can be far off."}, "notes": ["The gradients are for atoms at rest. Vzz is the tensor's principal value of largest size. A coupling is the size of eQVzz/h, for the isotope's tabulated quadrupole moment Q (Stone, IAEA, INDC(NDS)-0833, 2021). A site's number counts its element's sites in the structure's order."], "caution": "Some of these results are doubtful; see the notes after them.", "structure": {"cell": {"a": 7.231, "c": 14.422}, "sites": [["Y", "4c", 0, 0, 0], ["Y", "16l", 0.1785, 0.6785, 0.1443], ["Ru", "4a", 0, 0, 0.25], ["Ru", "8h", 0.3809, 0.8809, 0]], "relaxed_in": "r²SCAN", "starting_structure": "a calculated one from the Open Quantum Materials Database"}, "values": {"sites": {"Y1": {"Vzz_1e21_V_per_m2": 5.54, "asymmetry": 0.0}, "Y2": {"Vzz_1e21_V_per_m2": 2.21, "asymmetry": 0.84}, "Ru1": {"Vzz_1e21_V_per_m2": -6.32, "asymmetry": 0.0, "Vzz_axis": "along c", "isotope": "101Ru", "quadrupole_coupling_size_MHz": 70.3, "highest_NQR_line_MHz": 21.1}, "Ru2": {"Vzz_1e21_V_per_m2": 3.01, "asymmetry": 0.31, "Vzz_axis": "at right angles to c (towards a neighbouring Ru)", "isotope": "101Ru", "quadrupole_coupling_size_MHz": 33.5, "highest_NQR_line_MHz": 9.86}}}, "ground_state": {"method": "r²SCAN", "program": "dft", "energy_above_hull_meV_per_atom": 50, "magnetic_order": "none"}, "notes_on_the_results": {"notes": ["By Löwdin's projections, Ru1's d orbitals hold 7.67 electrons, and dxy + dx²−y² − (dxz + dyz)/2 − dz² is −0.02, with z along the axis of Vzz; Ru2's d orbitals hold 7.60 electrons, and dxy + dx²−y² − (dxz + dyz)/2 − dz² is +0.16, with z along the axis of Vzz. These counts move charge from anions to cations, so they compare only between sites with like neighbours, and to about 0.03 electron. A positive imbalance makes Vzz more positive, but uneven p orbitals, which aren't counted, often outweigh it.", "At Y1 and Y2, a coarser mesh of k-points may change the gradient by up to a quarter, or by 0.04 × 10²¹ V/m² where it is small.", "Where the asymmetry is near 1, Vzz's sign and axis say little.", "The remaining notes are on the crystal's structure and ground state.", "Another structure of this formula, one built by analogy with a form of Sc₅Ru₃, in space group P6_3/mcm, lies 14 meV per atom below the crystal."]}, "run_times": {"this_property": ["r²SCAN single point with electric field gradients (16 atoms, 600 k-points): 20 s on 16 vCPUs (Intel Xeon).", "r²SCAN single point with electric field gradients (16 atoms, 245 k-points): 18 s on 4 vCPUs (AMD EPYC).", "r²SCAN single point (16 atoms, 245 k-points): 25 s on 4 vCPUs (AMD EPYC).", "Together these used 8.2 vCPU-minutes."]}}